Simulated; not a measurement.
{"property": "capture of carriers at a defect's level", "host": "wurtzite BeO", "formula": "BeO", "space_group": "P6_3mc", "defect": "an interstitial H", "symbol": "H_i", "level": "(+1/0)", "method": "Every value is calculated by DFT, and not measured, in our plane-wave PAW DFT code. Each is under its method's name: the screened hybrid HSE06; DD-r²SCAN, which is r²SCAN with a share of 1/ε∞ = 0.338 of unscreened exact exchange; the middle-range hybrid HISS; or plain r²SCAN, whose gap is too narrow. The cell has 224 sites, on r²SCAN's lattice, with one mean-value k-point and smooth cutoffs centred on 510 eV (HSE06 and HISS) and 540 eV (DD-r²SCAN and r²SCAN). Each charge's start came from a search of many sites, shapes and spins in r²SCAN and HSE06, on an earlier build. HSE06 relaxed those starts. To find two states that a downhill path joins, one charge's structure is then given the other charge and relaxed. Each method relaxed both states at those spins, and followed each along the line through the minima, with closed shells kept unpolarised. Lower electronic states were searched for at both minima's structures, and not at the other points. The points take a looser SCF tolerance than the default, which moved a test's energy by under 0.2 meV. Where the carrier leaves its orbital on the defect, the difference of the two curves is extended as a straight line. Levels have Kumagai and Oba's correction (Phys. Rev. B 89, 195205), and count from that method's own band edges. The ions beyond the cell are added, as a second vibration that a point charge displaces, to the relaxation energies, Huang–Rhys factors, light, barriers and cross-sections. Cross-sections follow Alkauskas, Yan and Van de Walle (Phys. Rev. B 90, 075202), on each method's anharmonic curves. All take HSE06's electron–phonon coupling with the bands within 26 meV of the edge, uncorrected for the cell's charge, and a point charge's Sommerfeld factor at HSE06's harmonic mean mass. That analysis is by our own code. There is no spin–orbit coupling, dispersion term, vibrational entropy or narrowing of the gap by vibrations.", "lab_check": {"result": "This kind missed most of the marks that were set before it was compared with measurements. Only its levels passed. The figures are HSE06's, mostly for Si, Ge and GaN, and no gate oxide or silicon nitride was checked.", "levels": "Passed in HSE06 and DD-r²SCAN, and missed in the other two. 55 of 57 were found, and missed by 0.13 eV on average (10% of the gap), and by up to 0.67. DD-r²SCAN's missed by 0.13, HISS's by 0.18 and r²SCAN's by 0.28. Differences within a host missed by 0.14 eV, which is 90% of their mean size, though those over 0.2 eV had the right sign in 93% of pairs. The only three in oxides (Ga₂O₃ and ZnO) were all about 0.4 eV too shallow (34 to 71% of their depth). HSE06's gaps of GaN and AlN are 8% too narrow, and the other hybrids' 5 to 16% too wide. Oxides' gaps may be further off.", "relaxation_energies": "Missed. 20 were too large by 0.17 eV on average (53% of the measured mean), as an offset and not a factor, and the other hybrids' were larger still. In GaN about 0.07 eV of that comes from how the measured ones are defined. Changes within a host were good to 28%, and those over 0.1 eV had the right sign in 96% of pairs. Ten phonon energies were 37% too low, largely as they leave out the ions beyond the cell.", "light": "Missed. All 16 energies were too low, by 0.45 eV on average (17%; DD-r²SCAN's missed by 12% and HISS's by 11%) and by up to 1.3 in ZnO, though changes over 0.2 eV within a host all had the right sign. Ten widths in GaN were within 11% on average, but their order was unreliable.", "cross_sections": "Missed badly. 30 of 44 got a value. The 16 that release under three times their relaxation energy were off by a median factor of 10, and by up to 10⁵. The other 14 were off by a median factor of about 6,000, and by up to 10¹⁰ or more, nearly all too low, as were all 7 at attractive centres.", "barriers": "Missed. The cross-sections' own had a value for only 11, which missed by 0.02 eV on average, or as much as their size. Of the 16 classical barriers on the curves, 8 were under 0.1 eV, and the rest were 0.12 to 2.3 eV. So a high barrier or a small cross-section here doesn't show that the real capture is slow."}, "known_error": "A random sample, of 69 levels of 25 defects, was repeated in HSE06 in a cell about twice as large, at one k-point. In gaps over 2 eV the levels moved by 0.3% of the gap on average, the relaxation energies by 1.5% of their mean and the barriers by 5% of theirs. In narrower gaps those were 1.3%, 7% and 27%, the last mostly in a few cases. Cross-sections typically moved under twofold, but at worst by over 10⁵ (in Ge). By the later, fuller set of those repeats, about one in nine distances between the minima, and one in seven Huang–Rhys factors, moved by 10% or more. Searching 26 crossings in all coordinates changed their barriers by about 20% of their mean, and lowered 5 by over 0.1 eV. In a small cell, VASP's HSE06 repeated 172 sums of the two relaxation energies to 0.3% of their mean in the wider gaps, and to 0.5% in the narrower. In one more it ended in another electronic state, and was 55% higher. A barrier that rests on an extended curve is rough. Searching 61 defects again, with three times the random moves, found a lower state at 7 of their 183 stable charges (4%).", "definitions": "Q is the mass-weighted distance along the straight line from the higher charge's minimum (x = 0) to the lower's (x = 1). A charge's relaxation energy is its energy at the other's structure above its own minimum. Its phonon energy is from the cell's curvature along Q about that minimum, and its Huang–Rhys factor counts the phonons in its relaxation. A barrier on the curves is the least classical energy at which the two states meet, with the carrier at its band's edge. Tunnelling or a crossing off the line can make a real activation energy far lower, and a repulsive centre's field adds to it. Marcus's is (released − λ)²/4λ, for the mean relaxation energy λ, where the two are within twofold. A capture is inverted if it releases more than the final charge's relaxation energy. Light's energies are vertical ones, between the level and that band's edge. They're given where they lie in the gap and both charges keep the carrier on the defect, and don't show that it glows. A width is at half height, for a Gaussian. It takes one vibration along the line for all those in the cell, and so is narrower than they would give wherever soft and stiff ones both take part. A cross-section is for direct capture by many phonons alone, into one final structure, and is the coefficient over √(3kT/m), with the density-of-states mass. It leaves out capture through excited or hydrogen-like states, other vibrations, Auger capture and light, so a real one can be far larger. The carrier is taken to be in its band, though many oxides trap holes by themselves. A host's atom between the sites, with an empty site beside it, has sometimes just swung aside by about 1 Å, with its bonds whole. A small v is a vacancy.", "notes_with_values_in_HSE06_unless_they_name_another_method": ["Some of these results are doubtful; see the notes after them."], "band_gap_eV": {"HSE06": 9.56, "DD-r²SCAN": 11.71, "HISS": 10.84, "r²SCAN": 8.56}, "level_above_valence_band_eV": {"HSE06": 6.93, "DD-r²SCAN": 8.09, "HISS": 7.69, "r²SCAN": 6.0}, "distance_between_the_minima_u½Å": {"HSE06": 2.01, "DD-r²SCAN": 2.01, "HISS": 2.0, "r²SCAN": 2.01}, "longest_move_of_an_atom_Å": {"HSE06": 0.4, "DD-r²SCAN": 0.4, "HISS": 0.4, "r²SCAN": 0.39}, "part_of_each_relaxation_energy_from_ions_beyond_the_cell_eV": 0.35, "states": [{"charge": 1, "net_spin_μB": 0, "structure_in_HSE06": "One H lies between the sites, with 1 O at 0.95 Å. Of the host's other atoms, these have drawn together: Be–Be from 2.68 to 2.16 Å, O–Be from 2.72 to 1.71 Å, Be–Be from 2.68 to 2.15 Å and Be–Be from 2.68 to 2.16 Å. Of the host's other atoms, these have drawn apart: Be–O from 1.65 to 2.75 Å.", "relaxation_energy_eV": {"HSE06": 3.56, "DD-r²SCAN": 3.85, "HISS": 3.82, "r²SCAN": 3.48}, "phonon_energy_meV": {"HSE06": 101, "DD-r²SCAN": 106, "HISS": 104, "r²SCAN": 101}, "Huang_Rhys_factor": {"HSE06": 34.0, "DD-r²SCAN": 36.0, "HISS": 36.0, "r²SCAN": 33.0}}, {"charge": 0, "net_spin_μB": 1, "structure_in_HSE06": "One H lies between the sites, with 1 O at 1.26 Å and 1 Be at 1.38 Å. Of the host's other atoms, these have drawn apart: Be–O from 1.65 to 2.64 Å.", "relaxation_is_a_rough_one_from_an_extended_curve_in": "HSE06 and r²SCAN", "relaxation_energy_eV": {"HSE06": 3.01, "DD-r²SCAN": 3.16, "HISS": 3.13, "r²SCAN": 3.02}, "phonon_energy_meV": {"HSE06": 81, "DD-r²SCAN": 85, "HISS": 85, "r²SCAN": 82}, "Huang_Rhys_factor": {"HSE06": 35.0, "DD-r²SCAN": 36.0, "HISS": 35.0, "r²SCAN": 35.0}}], "electron_capture": {"reaction": "H_i(+1) + e⁻ → H_i(0)", "centre": "attractive", "energy_released_eV": {"HSE06": 2.63, "DD-r²SCAN": 3.62, "HISS": 3.16, "r²SCAN": 2.56}, "barrier_rests_on_an_extended_curve_in": "HSE06, DD-r²SCAN, HISS and r²SCAN", "barrier_on_the_curves_eV": {"HSE06": 0.02, "DD-r²SCAN": 0.01, "HISS": 0.0, "r²SCAN": 0.03}, "Marcus's_barrier_eV": {"HSE06": 0.03, "DD-r²SCAN": 0.0, "HISS": 0.01, "r²SCAN": 0.04}, "emitted_light_eV": {"DD-r²SCAN": 0.46}, "absorbed_light_that_frees_the_carrier_eV": {"HSE06": 6.19, "DD-r²SCAN": 7.47, "HISS": 6.98, "r²SCAN": 6.04}, "doubts_on_the_cross_section": "A value over 7.4e-14 cm² passes what s-wave scattering allows at 300 K, so it only shows that the capture is very fast.", "direct_multiphonon_cross_section_at_300_K_cm²": {"HSE06": 6.7e-13, "DD-r²SCAN": 7.6e-13, "HISS": 8.3e-13, "r²SCAN": 5.8e-13}, "its_range_among_the_hybrids_in_decades": 0.1, "in_HSE06": {"coupling_eV_per_u½Å": 0.13, "coupling_taken_at": "H_i(0)", "Sommerfeld_factor_at_300_K": 18.0, "coefficient_at_300_K_cm³_per_s": 1e-05, "cross_section_cm²": {"150 K": 1.4e-12, "450 K": 4.4e-13}, "its_activation_energy_near_300_K_eV": -0.03}}, "hole_capture": {"reaction": "H_i(0) + h⁺ → H_i(+1)", "centre": "neutral", "energy_released_eV": {"HSE06": 6.93, "DD-r²SCAN": 8.09, "HISS": 7.69, "r²SCAN": 6.0}, "Marcus's_barrier_eV": {"HSE06": 1.01, "DD-r²SCAN": 1.5, "HISS": 1.27, "r²SCAN": 0.58}, "emitted_light_eV": {"HSE06": 3.37, "DD-r²SCAN": 4.24, "HISS": 3.86, "r²SCAN": 2.52}, "its_width_at_0_K_eV": {"HSE06": 1.17, "DD-r²SCAN": 1.24, "HISS": 1.24, "r²SCAN": 1.12}, "absorbed_light_that_frees_the_carrier_eV": {"DD-r²SCAN": 11.25, "HISS": 10.81}, "doubts_on_the_cross_section": "The coupling along the line is very weak, as it is where symmetry forbids it, so other vibrations, or a band just past the edge, may carry the capture.", "direct_multiphonon_cross_section_at_300_K_cm²": {"HSE06": "under 1e-24", "DD-r²SCAN": "under 1e-24", "HISS": "under 1e-24", "r²SCAN": 4.4e-24}, "in_HSE06": {"coupling_eV_per_u½Å": 0.001, "coupling_taken_at": "H_i(0)", "Sommerfeld_factor_at_300_K": 1.0}}, "agreement_between_methods": {"the_level_lies": {"in the gap's upper half": "HSE06, DD-r²SCAN, HISS and r²SCAN"}, "the_lower_barrier_on_the_curves_is": {"the electron's": "HSE06, DD-r²SCAN, HISS and r²SCAN"}, "the_electron's_capture_is": {"not inverted": "HSE06 and r²SCAN", "inverted": "DD-r²SCAN and HISS"}, "the_hole's_capture_is": {"inverted": "HSE06, DD-r²SCAN, HISS and r²SCAN"}, "range_of_λ_among_the_hybrids_as_percent_of_its_mean": 6}, "atoms_in_HSE06": {"orbital_that_takes_the_carrier": "By Löwdin's projections at x = 0.5 and one k-point, which can make like atoms differ, it has 41% on H1 (mostly s), 23% on O1 (mostly p) and 16% on Be1 (mostly p), and 0% on the half of the atoms that is furthest from the defect.", "bonds_and_near_distances_that_change_most_Å_from_+1_to_0": ["O2–Be1 1.713 → 2.228", "Be1–H1 1.793 → 1.380", "O1–H1 0.954 → 1.261", "Be6–Be1 2.155 → 2.390", "Be7–Be1 2.155 → 2.390", "Be5–Be1 2.155 → 2.390"], "columns": "atom | place at x = 0, in Å from the defect's middle | move to x = 1, in Å | moments at x = 0 and 1, in μB | Bader charges likewise", "nearest_atoms": ["H1 | 0.00 0.00 0.00 | 0.00 0.00 -0.02 | 0.00 0.24 | 0.57 -0.16", "O1 | 0.00 0.00 0.95 | 0.00 0.00 0.29 | 0.00 0.28 | -1.49 -1.52", "Be2 | 1.41 0.82 1.36 | -0.04 -0.02 0.04 | 0.00 0.01 | 1.75 1.75", "Be3 | -1.41 0.81 1.36 | 0.04 -0.02 0.04 | 0.00 0.01 | 1.75 1.75", "Be4 | 0.00 -1.63 1.36 | 0.00 0.04 0.04 | 0.00 0.01 | 1.75 1.75", "O2 | 0.00 0.00 -3.51 | 0.00 0.00 -0.12 | 0.00 0.00 | -1.75 -1.75", "Be5 | 1.45 0.84 -3.15 | -0.06 -0.03 -0.02 | 0.00 0.01 | 1.75 1.75", "Be6 | 0.00 -1.68 -3.15 | 0.00 0.07 -0.02 | 0.00 0.01 | 1.75 1.75", "Be7 | -1.45 0.84 -3.15 | 0.06 -0.03 -0.02 | 0.00 0.01 | 1.75 1.75"]}, "curves_in_HSE06": {"columns": "x | Q in u½Å | the cell's energy in eV above its own minimum, of H_i(+1) | of H_i(0). Brackets mark a point that the curve leaves out, as one charge's electrons are changing their state there or before it, and a dash one that wasn't obtained.", "points": ["-0.61 | -1.22 | 2.649 | –", "-0.47 | -0.95 | 1.439 | –", "-0.33 | -0.66 | 0.632 | –", "-0.19 | -0.38 | 0.189 | (2.821)", "0.00 | 0.00 | 0.000 | (2.392)", "0.25 | 0.50 | 0.264 | 1.531", "0.50 | 1.00 | 0.946 | 0.724", "0.75 | 1.51 | 1.945 | 0.190", "1.00 | 2.01 | 3.214 | 0.000", "1.22 | 2.44 | 4.530 | 0.157", "1.42 | 2.85 | 5.957 | 0.617", "1.62 | 3.26 | 7.580 | 1.421", "1.83 | 3.67 | 9.440 | 2.630"]}, "host_crystal": {"primitive_cell_Å": ["2.6907 0.0000 0.0000", "-1.3454 2.3303 0.0000", "0.0000 0.0000 4.3706"], "supercell_matrix": [[-3, -5, 1], [-5, -3, -1], [4, 1, -2]], "nearest_image_Å": 12.5, "means_over_directions_in_r²SCAN": {"optical_permittivity": 2.96, "static_permittivity": 6.98, "mean_longitudinal_optical_phonon_meV": 137}, "masses_of_one_band_and_valley_in_HSE06": {"electron": {"density_of_states": 0.57, "harmonic_mean": 0.57}, "hole": {"density_of_states": 1.5, "harmonic_mean": 0.88}}}, "notes_on_the_results": {"notes_with_values_in_HSE06_unless_they_name_another_method": ["This H_i(0) lies 0.69 eV above the lowest that was found at that charge, and so is metastable. The level between the two charges' lowest states is at 6.24 eV from the valence band's edge.", "H_i(0) is never the lowest charge (a negative U), by at least 0.74 eV: +1 and -1 are equal at 5.50 eV from the valence band's edge.", "In DD-r²SCAN and HISS the carrier changes its orbital on the defect between the minima. The curves keep to one orbital, so barriers beyond that change are less sure."]}, "run_times": ["HSE06 relaxation and search for lower electronic states in our DFT code, 4 runs (225 atoms): 16 to 23 s each on one H100.", "HSE06 in our DFT code: both charges' relaxations, the points of both curves, and the searches for lower electronic states (225 atoms): 120 s on one H100.", "HSE06 relaxation of the perfect supercell, and band edges in the primitive cell, in our DFT code (224 atoms): 22 s on one H100.", "HSE06 electron–phonon couplings with the band edges in our DFT code (225 atoms): 96 s on one H100.", "DD-r²SCAN in our DFT code: both charges' relaxations, the points of both curves, and the searches for lower electronic states (225 atoms): 173 s on one H100.", "DD-r²SCAN relaxation of the perfect supercell, and band edges in the primitive cell, in our DFT code (224 atoms): 14 s on one H100.", "HISS in our DFT code: both charges' relaxations, the points of both curves, and the searches for lower electronic states (225 atoms): 154 s on one H100.", "HISS relaxation of the perfect supercell, and band edges in the primitive cell, in our DFT code (224 atoms): 36 s on one H100.", "r²SCAN in our DFT code: both charges' relaxations, the points of both curves, and the searches for lower electronic states (225 atoms): 584 s on 32 vCPUs (AMD EPYC 9755).", "r²SCAN relaxation of the perfect supercell, and band edges in the primitive cell, in our DFT code (224 atoms): 10 s on 32 vCPUs (AMD EPYC)."]}